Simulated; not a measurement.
{"formula": "CdSnP2", "space_group": "I-42d", "property": "point defect", "of": {"defect": "interstitial H"}, "method": {"name": "r²SCAN+rVV10 supercell at one k-point, searched from several starting structures in PBEsol, corrected for its size, and set against HSE06's band edges", "program": "VASP 6.6.1, with our DFT code for the band edges and the permittivity, and pydefect 0.10.1 for the correction", "known_error": "This sort of defect wasn't checked systematically, but donors' levels deeper than 0.1 eV were 0.4 eV from measured ones on average, and anion vacancies' 0.6 eV; formation energies were 0.5 eV off for Schottky and Frenkel pairs, nearly all in halides, and a like calculation of neutral oxygen vacancies was 0.8 eV off."}, "notes": ["Charges from +1 to −1 were calculated, in a supercell of 48 atoms whose images lie 11.0 Å apart. There, at one mean-value k-point, away from Γ, VASP relaxed ten defect structures with PBEsol, and then, with r²SCAN+rVV10, the best at each charge that the defect held. A relaxation stops, often at its first step in the second functional, once it is predicted to gain under 4 meV more in the first or 8 meV in the second, and that gain is counted. One that runs out of steps may have up to 50 meV left. The size correction (after Kumagai and Oba) uses a static permittivity of 13.2 to 13.4 by axis.", "H₂ is taken as no richer than at 1000 K and 1 bar, and all else is at 0 K."], "caution": "Some of these results are doubtful; see the notes after them.", "structure": {"cell": {"a": 5.91, "c": 11.553}, "sites": [["Cd", "4a", 0, 0, 0], ["Sn", "4b", 0, 0, 0.5], ["P", "8d", 0.2571, 0.25, 0.125]], "relaxed_in": "r²SCAN+rVV10", "starting_structure": "a calculated one from the Materials Project"}, "values": {"host_band_gap_eV": 1.2, "stable_charges": [1, -1], "further_charges_may_be_stable": true, "transition_levels": [{"charges": "+1/-1", "above_valence_band_eV": 1.14, "below_conduction_band_eV": 0.06}], "formation_energy_with_fermi_level_at_valence_band_top_eV": {"+1": 0.63, "-1": 2.92}, "formation_energy_with_fermi_level_in_mid_gap_eV": 1.23, "growth_for_these_energies": {"favours_the_defect": "most", "chemical_potentials_from_elements_at_0_K_eV": {"H": -0.71}, "in_equilibrium_with": ["H₂ gas at 1000 K and 1 bar"]}}, "ground_state": {"method": "r²SCAN+rVV10", "program": "our DFT code", "energy_above_hull_meV_per_atom": 0, "magnetic_order": "none"}, "notes_on_the_results": {"notes": ["Aligned by the mean electrostatic potential, HSE06's valence-band top lies 0.24 eV below r²SCAN+rVV10's, and its conduction-band bottom 0.15 eV above r²SCAN+rVV10's, whose gap is 0.81 eV with the supercell's settings. These values leave out spin–orbit coupling, which hardly changes the ground state's gap. Unless it is said below, a deep level stays put while those edges move, so its depth changes by that edge's shift.", "The level (+1/−1) takes more than one electron at once, but there the charge 0 lies 0.05 eV higher by a hydrogen-like estimate, so near that a negative U isn't shown.", "At a charge of +1, it has 1 P at 1.42 Å. At a charge of −1, it has 1 P at 1.41 Å, and one P atom has moved 0.9 Å towards it.", "H is bonded at −1 as it is at +1, so it isn't a hydride there, and the two electrons are on the host.", "The level (+1/−1) lies so near the conduction-band bottom that the charge −1 may not be stable. Only its likeliest places were calculated, so a lower one may have been missed. Only the nearest neighbours are listed, so longer bonds may be left out.", "The remaining notes are on the crystal's structure and ground state.", "At its size, the gap in r²SCAN+rVV10 is typically 20 to 40% too narrow, by our tests, and can be under half the real one."]}, "run_times": {"this_property": ["Our DFT code, r²SCAN single point, 2 runs (8 atoms): 8 s (75 k-points) and 13 s (200 k-points) on 4 vCPUs (AMD EPYC).", "Our DFT code, r²SCAN single point with band energies, 3 runs (8 atoms): from 8 s (5×5×5 k-mesh, bands at 4 k-points) to 20 s (147 k-points, bands at 70 k-points) on 4 vCPUs (AMD EPYC), summing to 37 s.", "Our DFT code, HSE06 single point (8 atoms, 75 k-points): 27 s on 16 vCPUs (AMD EPYC).", "Our DFT code, r²SCAN DFPT Γ-point phonons, permittivity and Born charges with their ground state (8 atoms, 147 k-points, 147-point k-mesh for the density and further k-points of its own for the field's response): 46 s on 16 vCPUs (AMD EPYC).", "pydefect, finite-size charge corrections, 12 runs: 2 to 3 s each on 4 vCPUs (AMD EPYC), summing to 28 s.", "Its runs, timed or not, include those on the perfect crystal, and any on an element, but not those behind its hull of competing phases."]}}